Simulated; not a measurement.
{"formula": "Cs2U2SnTe6", "space_group": "C2/m", "property": "refractive index and optical absorption", "method": {"name": "r²SCAN+rVV10 by independent particles, moved to HSE06's gap, without excitons, local fields, phonons or spin–orbit coupling", "program": "dft"}, "notes": ["Coordinates of k are in the reciprocal axes of the conventional cell.", "The remaining notes are on the crystal's structure and ground state.", "A partly filled 5f shell has several states in r²SCAN, and a calculation can end in one that is up to 0.1 eV per atom above the lowest, with another gap and another ranking of the magnetic orders.", "The ground state's moments on uranium are the spins alone, without the orbital moments that spin–orbit coupling brings. The real moments on uranium, and their order, may be quite different, or they may vanish.", "Spin–orbit coupling, which is left out, splits the 5f bands of uranium, and may change the band gap markedly.", "r²SCAN+rVV10 can choose the wrong magnetic order, or give one to a crystal that really has none."], "caution": "Some of these results are doubtful; see the notes after them.", "structure": {"cell": {"a": 7.769, "b": 13.497, "c": 9.325, "beta": 105.45}, "sites": [["Cs", "4g", 0, 0.1612, 0], ["U", "4h", 0, 0.3326, 0.5], ["Sn", "2c", 0, 0, 0.5], ["Te", "4i", 0.2878, 0, 0.3085], ["Te", "8j", 0.2347, 0.1713, 0.6903]], "relaxed_in": "r²SCAN+rVV10", "starting_structure": "a calculated one from the Alexandria database"}, "values": {"refractive_index_at_589_nm": null, "onset_of_direct_absorption_at_1_per_μm_eV": null}, "ground_state": {"method": "r²SCAN+rVV10", "program": "dft", "energy_above_hull_meV_per_atom": 20, "magnetic_order": "ferromagnetic", "kind_of_order_is_decided_in_this_method": false}, "notes_on_the_results": {"notes": ["The unshifted direct gap is under 0.15 eV. The dipoles grow as one over that gap, and a shift doesn't shrink them, so the absorption near the edge can be far too high. So none of the figures in these notes is given as a value.", "Optical spectrum by independent particles, in the DFT code with r²SCAN+rVV10, without excitons, local fields, phonons or spin–orbit coupling. Every transition is moved up by 1.42 eV, which makes the least direct gap 1.52 eV, as in HSE06. That is also its band gap, to within 0.02 eV.", "The transition across r²SCAN+rVV10's least direct gap, at the zone-boundary point k = (0, 1, 0.5), is weak: its Kane energy 2|p|²/m is 0.24 eV, as a mean over polarisations. The first one at that point whose mean Kane energy is 1 eV or more lies 2.52 eV higher. But absorption is strong just above that gap, from transitions at other k-points, so this one doesn't describe the edge, which is given no Kane energy.", "Averaged over polarisations, absorption reaches 1 per μm (10⁴ cm⁻¹) at 1.52 eV, which is 0.01 eV above the band gap of 1.51 eV, and 10 per μm at 1.52 eV. At 589 nm (2.10 eV) it is 21 per μm.", "Some polarisation reaches 1 per μm at 1.52 eV, and at 2.30 eV all of them do, a spread of 0.78 eV. The first polarisation lies along b and the last perpendicular to the ab plane, 90° apart.", "Up to 9 eV, the mean ε₂, smoothed by 0.1 eV, has peaks of 22 at 1.6 eV, 2.7 at 2.7 eV, 9.9 at 5.1 eV and 5.4 at 8.1 eV.", "With the ions held, the mean permittivity is 9.24 in the static limit, for a long-wave index of 3.04 and a birefringence of 1.143. At 589 nm the mean refractive index is 1.95 (1.26 along b, 2.46 along a and 2.42 perpendicular to the ab plane), with a birefringence of 1.199. That photon's energy lies above the direct gap, so the index there is the real part of a complex one, and can change fast with the wavelength. The mean index rises by 0.9616 from 656 to 486 nm, for an Abbe number of 1.0, which doesn't count, since the crystal absorbs at or near those wavelengths.", "Sunlight (AM1.5G) offers 28.6 mA/cm² above the band gap of 1.51 eV, of which a film 500 nm thick on a mirror, with no reflection at its front, absorbs 28.4. With only the radiative loss of a perfect absorber with that gap, the film's efficiency would be 31.7%.", "The shift exceeds the gap that it corrects, so the strength of the absorption near the edge is uncertain. In a magnet one shift for all transitions is crude, and those within an ion's own shell, which colour many such crystals, are missing. With uranium, spin–orbit coupling could lower the edge by anything from almost nothing to about 1.2 eV, and no value from this spectrum is corrected for that. If p, d or f levels of uranium and Te form a band edge, spin–orbit coupling mixes them, which can brighten a weak or forbidden transition, though not one that parity forbids, and can shrink the spread between polarisations. r²SCAN+rVV10 misplaces the f levels of uranium, so the transitions from or to them are unreliable.", "The remaining notes are on the crystal's structure and ground state.", "The magnetic order is undecided, since the states that were compared may fill their orbitals differently.", "The gap depends on the magnetic order: on the k-points of the final runs in r²SCAN+rVV10, an order with opposed spins at +10.1 meV per U has a gap about 0.3 eV wider than the given order's.", "In r²SCAN+rVV10, a gap as narrow as this crystal's is often half the real one, or less."], "on_the_method": {"known_error": "Our tests don't cover a spectrum that fails its checks."}}, "run_times": {"this_property": ["HSE06 single point with band energies, 2 runs (11 atoms, 18 k-points, bands at 6 k-points, spin-polarised): 18 to 29 min each on 16 vCPUs.", "PBEsol+U single point, 2 runs (11 atoms, 8 k-points, spin-polarised): 13 s to 2.0 min each on 4 vCPUs (AMD EPYC).", "PBEsol+U search for the lowest filling of the orbitals (11 atoms, 8 k-points, spin-polarised, light settings): 40 s on 4 vCPUs (AMD EPYC).", "r²SCAN+rVV10 single point with independent-particle optics, 2 runs (11 atoms, 100 k-points, spin-polarised): 5.8 min (1 k-point for the optics, 40 empty bands) and 22 min (102 empty bands, k·p interpolation between the k-points) on 16 vCPUs (AMD EPYC).", "Together these used 20 vCPU-hours."]}}